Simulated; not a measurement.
{"formula": "CaNi2(PO4)2", "space_group": "C2/c", "property": "infrared spectrum", "method": {"name": "r²SCAN+U (U = 2.4 eV on Ni), from the harmonic vibrations at Γ and the Born charges, with those charges from Berry phases, and with the electronic permittivity in HSE06", "program": "dft", "known_error": "In our tests of r²SCAN on 200 measured infrared and Raman lines of 41 crystals, half of the frequencies were within 1.6% and nine in ten within 7%, soft ones worst, but no intensity was compared with a measurement; none of those tests was on a magnet."}, "notes": ["In our tests HSE06's electronic permittivity was 5% below the measured one in MnO, and 7 to 25% below PBEsol+U's in four oxides.", "By symmetry, the optical modes are 37Ag + 38Bg, seen in Raman spectra alone; and 39Au + 39Bu, seen in infrared spectra alone.", "Only a few kinds of bond are examined in naming a mode's motion, so it may also stretch others.", "The magnetic order has less symmetry than the atoms, and the modes are averaged over its domains, so any splitting that it causes is left out.", "The lines are at their harmonic, transverse frequencies. Stability away from Γ wasn't calculated. Intensities are areas, averaged over directions and for a mole of the formula as it's written. A relative one has the largest as 100, and is null where symmetry forbids the line. Brackets give the direction of the field that is absorbed. Only the main shares of the kinetic energy are given.", "The remaining notes are on the crystal's structure and ground state.", "In our tests on oxides of divalent Mn or Ni, the gap in r²SCAN with a U was mostly too narrow, by up to 1.8 eV.", "r²SCAN+U can choose the wrong magnetic order, or give one to a crystal that really has none."], "caution": "Some of these results are doubtful; see the notes after them.", "values": {"infrared_active_lines": 78, "strongest_line_cm-1": 1031, "its_intensity_km_per_mol": 1022, "total_intensity_km_per_mol": 8514, "highest_polar_longitudinal_frequency_cm-1": 1180, "lines": [{"frequency_cm-1": 27, "symmetry": "Bu (⊥ b)", "relative_intensity": 2, "raman_active": false, "kinetic_energy": "Ni 46%, O 33%"}, {"frequency_cm-1": 45, "symmetry": "Au (∥ b)", "relative_intensity": 0, "raman_active": false, "kinetic_energy": "Ni 84%"}, {"frequency_cm-1": 50, "symmetry": "Bu (⊥ b)", "relative_intensity": 4, "raman_active": false, "kinetic_energy": "Ni 65%, O 22%"}, {"frequency_cm-1": 51, "symmetry": "Au (∥ b)", "relative_intensity": 0, "raman_active": false, "kinetic_energy": "O 39%, Ni 36%, P 17%"}, {"frequency_cm-1": 84, "symmetry": "Ag", "relative_intensity": null, "raman_active": true, "kinetic_energy": "Ni 54%, O 34%"}, {"frequency_cm-1": 90, "symmetry": "Bg", "relative_intensity": null, "raman_active": true, "kinetic_energy": "O 55%, Ni 19%, Ca 18%"}, {"frequency_cm-1": 98, "symmetry": "Au (∥ b)", "relative_intensity": 0, "raman_active": false, "kinetic_energy": "O 50%, Ni 29%, P 20%", "motion": "shifts PO₄ groups"}, {"frequency_cm-1": 101, "symmetry": "Bg", "relative_intensity": null, "raman_active": true, "kinetic_energy": "O 38%, Ni 35%, Ca 20%"}, {"frequency_cm-1": 107, "symmetry": "Au (∥ b)", "relative_intensity": 0, "raman_active": false, "kinetic_energy": "Ni 46%, O 39%"}, {"frequency_cm-1": 110, "symmetry": "Ag", "relative_intensity": null, "raman_active": true, "kinetic_energy": "O 47%, Ca 29%"}, {"frequency_cm-1": 111, "symmetry": "Bu (⊥ b)", "relative_intensity": 4, "raman_active": false, "kinetic_energy": "O 33%, Ca 31%, Ni 23%"}, {"frequency_cm-1": 121, "symmetry": "Bg", "relative_intensity": null, "raman_active": true, "kinetic_energy": "O 46%, Ca 24%, P 15%"}, {"frequency_cm-1": 122, "symmetry": "Bu (⊥ b)", "relative_intensity": 6, "raman_active": false, "kinetic_energy": "Ni 54%, O 39%"}, {"frequency_cm-1": 128, "symmetry": "Ag", "relative_intensity": null, "raman_active": true, "kinetic_energy": "Ni 35%, O 33%, Ca 17%"}, {"frequency_cm-1": 132, "symmetry": "Bg", "relative_intensity": null, "raman_active": true, "kinetic_energy": "O 51%, Ca 21%, Ni 16%"}, {"frequency_cm-1": 139, "symmetry": "Bu (⊥ b)", "relative_intensity": 3, "raman_active": false, "kinetic_energy": "O 52%, Ni 28%, P 16%"}, {"frequency_cm-1": 140, "symmetry": "Ag", "relative_intensity": null, "raman_active": true, "kinetic_energy": "O 58%, Ni 31%"}, {"frequency_cm-1": 140, "symmetry": "Au (∥ b)", "relative_intensity": 0, "raman_active": false, "kinetic_energy": "O 51%, Ni 38%"}, {"frequency_cm-1": 142, "symmetry": "Au (∥ b)", "relative_intensity": 0, "raman_active": false, "kinetic_energy": "O 46%, Ni 34%"}, {"frequency_cm-1": 146, "symmetry": "Bg", "relative_intensity": null, "raman_active": true, "kinetic_energy": "Ni 60%, O 29%"}, {"frequency_cm-1": 149, "symmetry": "Ag", "relative_intensity": null, "raman_active": true, "kinetic_energy": "O 74%"}, {"frequency_cm-1": 153, "symmetry": "Bu (⊥ b)", "relative_intensity": 3, "raman_active": false, "kinetic_energy": "O 64%, Ni 17%, Ca 15%", "motion": "turns PO₄ groups"}, {"frequency_cm-1": 154, "symmetry": "Ag", "relative_intensity": null, "raman_active": true, "kinetic_energy": "O 36%, Ca 29%, Ni 28%"}, {"frequency_cm-1": 158, "symmetry": "Bg", "relative_intensity": null, "raman_active": true, "kinetic_energy": "O 53%, P 24%", "motion": "shifts PO₄ groups"}, {"frequency_cm-1": 163, "symmetry": "Ag", "relative_intensity": null, "raman_active": true, "kinetic_energy": "Ni 49%, O 34%"}, {"frequency_cm-1": 167, "symmetry": "Bu (⊥ b)", "relative_intensity": 0, "raman_active": false, "kinetic_energy": "O 50%, Ni 33%"}, {"frequency_cm-1": 167, "symmetry": "Bg", "relative_intensity": null, "raman_active": true, "kinetic_energy": "O 51%, Ni 34%"}, {"frequency_cm-1": 171, "symmetry": "Au (∥ b)", "relative_intensity": 3, "raman_active": false, "kinetic_energy": "O 43%, Ni 33%, Ca 18%"}, {"frequency_cm-1": 171, "symmetry": "Bg", "relative_intensity": null, "raman_active": true, "kinetic_energy": "Ni 48%, O 31%"}, {"frequency_cm-1": 172, "symmetry": "Au (∥ b)", "relative_intensity": 3, "raman_active": false, "kinetic_energy": "Ca 55%, O 27%"}, {"frequency_cm-1": 173, "symmetry": "Bu (⊥ b)", "relative_intensity": 3, "raman_active": false, "kinetic_energy": "O 47%, Ni 25%, Ca 23%"}, {"frequency_cm-1": 178, "symmetry": "Ag", "relative_intensity": null, "raman_active": true, "kinetic_energy": "Ca 44%, O 40%"}, {"frequency_cm-1": 180, "symmetry": "Au (∥ b)", "relative_intensity": 0, "raman_active": false, "kinetic_energy": "O 47%, Ca 26%, Ni 22%"}, {"frequency_cm-1": 185, "symmetry": "Bg", "relative_intensity": null, "raman_active": true, "kinetic_energy": "Ni 43%, O 41%"}, {"frequency_cm-1": 194, "symmetry": "Au (∥ b)", "relative_intensity": 0, "raman_active": false, "kinetic_energy": "O 50%, Ni 21%, Ca 21%"}, {"frequency_cm-1": 194, "symmetry": "Bg", "relative_intensity": null, "raman_active": true, "kinetic_energy": "O 66%"}, {"frequency_cm-1": 201, "symmetry": "Ag", "relative_intensity": null, "raman_active": true, "kinetic_energy": "O 68%, Ca 16%"}, {"frequency_cm-1": 204, "symmetry": "Bu (⊥ b)", "relative_intensity": 2, "raman_active": false, "kinetic_energy": "Ni 47%, O 36%"}, {"frequency_cm-1": 207, "symmetry": "Ag", "relative_intensity": null, "raman_active": true, "kinetic_energy": "O 67%, Ca 21%"}, {"frequency_cm-1": 208, "symmetry": "Bu (⊥ b)", "relative_intensity": 3, "raman_active": false, "kinetic_energy": "O 48%, Ni 42%"}, {"frequency_cm-1": 212, "symmetry": "Bu (⊥ b)", "relative_intensity": 0, "raman_active": false, "kinetic_energy": "O 53%, Ca 30%"}, {"frequency_cm-1": 216, "symmetry": "Bg", "relative_intensity": null, "raman_active": true, "kinetic_energy": "O 69%, P 17%"}, {"frequency_cm-1": 218, "symmetry": "Ag", "relative_intensity": null, "raman_active": true, "kinetic_energy": "Ni 47%, O 37%"}, {"frequency_cm-1": 219, "symmetry": "Au (∥ b)", "relative_intensity": 0, "raman_active": false, "kinetic_energy": "O 55%, Ni 20%, Ca 18%"}, {"frequency_cm-1": 225, "symmetry": "Au (∥ b)", "relative_intensity": 12, "raman_active": false, "kinetic_energy": "O 62%, Ni 21%"}, {"frequency_cm-1": 227, "symmetry": "Bg", "relative_intensity": null, "raman_active": true, "kinetic_energy": "O 47%, Ca 24%, Ni 17%"}, {"frequency_cm-1": 231, "symmetry": "Ag", "relative_intensity": null, "raman_active": true, "kinetic_energy": "O 58%, Ca 16%, P 16%"}, {"frequency_cm-1": 237, "symmetry": "Bu (⊥ b)", "relative_intensity": 0, "raman_active": false, "kinetic_energy": "Ni 49%, O 30%, Ca 18%"}, {"frequency_cm-1": 241, "symmetry": "Au (∥ b)", "relative_intensity": 5, "raman_active": false, "kinetic_energy": "O 41%, Ca 25%, Ni 24%"}, {"frequency_cm-1": 243, "symmetry": "Bu (⊥ b)", "relative_intensity": 4, "raman_active": false, "kinetic_energy": "O 61%, Ni 20%"}, {"frequency_cm-1": 247, "symmetry": "Bg", "relative_intensity": null, "raman_active": true, "kinetic_energy": "O 46%, Ca 35%"}, {"frequency_cm-1": 256, "symmetry": "Bg", "relative_intensity": null, "raman_active": true, "kinetic_energy": "Ca 38%, O 34%, Ni 24%"}, {"frequency_cm-1": 257, "symmetry": "Bu (⊥ b)", "relative_intensity": 10, "raman_active": false, "kinetic_energy": "Ca 43%, O 36%"}, {"frequency_cm-1": 258, "symmetry": "Au (∥ b)", "relative_intensity": 3, "raman_active": false, "kinetic_energy": "O 53%, Ni 31%"}, {"frequency_cm-1": 262, "symmetry": "Ag", "relative_intensity": null, "raman_active": true, "kinetic_energy": "O 62%, Ni 32%"}, {"frequency_cm-1": 264, "symmetry": "Au (∥ b)", "relative_intensity": 3, "raman_active": false, "kinetic_energy": "O 47%, Ni 41%"}, {"frequency_cm-1": 266, "symmetry": "Ag", "relative_intensity": null, "raman_active": true, "kinetic_energy": "Ca 51%, O 33%"}, {"frequency_cm-1": 273, "symmetry": "Bu (⊥ b)", "relative_intensity": 7, "raman_active": false, "kinetic_energy": "O 42%, Ni 35%, Ca 16%"}, {"frequency_cm-1": 277, "symmetry": "Bg", "relative_intensity": null, "raman_active": true, "kinetic_energy": "Ni 51%, O 39%"}, {"frequency_cm-1": 278, "symmetry": "Au (∥ b)", "relative_intensity": 13, "raman_active": false, "kinetic_energy": "O 50%, Ca 28%, Ni 19%"}, {"frequency_cm-1": 287, "symmetry": "Ag", "relative_intensity": null, "raman_active": true, "kinetic_energy": "O 68%"}, {"frequency_cm-1": 290, "symmetry": "Bu (⊥ b)", "relative_intensity": 2, "raman_active": false, "kinetic_energy": "Ni 41%, O 39%, Ca 17%"}, {"frequency_cm-1": 291, "symmetry": "Bg", "relative_intensity": null, "raman_active": true, "kinetic_energy": "O 70%, Ni 19%"}, {"frequency_cm-1": 301, "symmetry": "Au (∥ b)", "relative_intensity": 1, "raman_active": false, "kinetic_energy": "O 58%, Ni 25%"}, {"frequency_cm-1": 306, "symmetry": "Bu (⊥ b)", "relative_intensity": 15, "raman_active": false, "kinetic_energy": "O 58%, Ni 31%"}, {"frequency_cm-1": 309, "symmetry": "Bu (⊥ b)", "relative_intensity": 15, "raman_active": false, "kinetic_energy": "O 51%, Ni 29%"}, {"frequency_cm-1": 310, "symmetry": "Au (∥ b)", "relative_intensity": 10, "raman_active": false, "kinetic_energy": "O 56%, Ni 21%, Ca 15%"}, {"frequency_cm-1": 316, "symmetry": "Ag", "relative_intensity": null, "raman_active": true, "kinetic_energy": "O 58%, P 23%, Ca 17%", "motion": "shifts PO₄ groups"}, {"frequency_cm-1": 318, "symmetry": "Au (∥ b)", "relative_intensity": 3, "raman_active": false, "kinetic_energy": "O 66%"}, {"frequency_cm-1": 320, "symmetry": "Bg", "relative_intensity": null, "raman_active": true, "kinetic_energy": "O 61%, P 17%"}, {"frequency_cm-1": 321, "symmetry": "Ag", "relative_intensity": null, "raman_active": true, "kinetic_energy": "O 58%, Ni 22%"}, {"frequency_cm-1": 323, "symmetry": "Bu (⊥ b)", "relative_intensity": 7, "raman_active": false, "kinetic_energy": "O 68%, Ni 19%"}, {"frequency_cm-1": 332, "symmetry": "Bg", "relative_intensity": null, "raman_active": true, "kinetic_energy": "O 69%"}, {"frequency_cm-1": 339, "symmetry": "Ag", "relative_intensity": null, "raman_active": true, "kinetic_energy": "O 67%, Ni 20%", "motion": "stretches Ni–O"}, {"frequency_cm-1": 345, "symmetry": "Bg", "relative_intensity": null, "raman_active": true, "kinetic_energy": "O 61%, Ca 15%"}, {"frequency_cm-1": 351, "symmetry": "Bu (⊥ b)", "relative_intensity": 9, "raman_active": false, "kinetic_energy": "O 47%, Ni 38%"}, {"frequency_cm-1": 354, "symmetry": "Au (∥ b)", "relative_intensity": 1, "raman_active": false, "kinetic_energy": "O 54%, Ni 30%, P 16%"}, {"frequency_cm-1": 366, "symmetry": "Bu (⊥ b)", "relative_intensity": 7, "raman_active": false, "kinetic_energy": "O 59%, Ni 26%", "motion": "stretches Ni–O"}, {"frequency_cm-1": 370, "symmetry": "Au (∥ b)", "relative_intensity": 2, "raman_active": false, "kinetic_energy": "O 58%, Ni 24%, P 17%"}, {"frequency_cm-1": 372, "symmetry": "Ag", "relative_intensity": null, "raman_active": true, "kinetic_energy": "O 80%", "motion": "stretches Ni–O"}, {"frequency_cm-1": 387, "symmetry": "Bg", "relative_intensity": null, "raman_active": true, "kinetic_energy": "O 66%, Ni 18%", "motion": "stretches Ni–O"}, {"frequency_cm-1": 402, "symmetry": "Ag", "relative_intensity": null, "raman_active": true, "kinetic_energy": "O 95%", "motion": "bends PO₄ groups"}, {"frequency_cm-1": 406, "symmetry": "Bg", "relative_intensity": null, "raman_active": true, "kinetic_energy": "O 89%", "motion": "bends PO₄ groups"}, {"frequency_cm-1": 412, "symmetry": "Bu (⊥ b)", "relative_intensity": 5, "raman_active": false, "kinetic_energy": "O 85%", "motion": "bends PO₄ groups"}, {"frequency_cm-1": 414, "symmetry": "Au (∥ b)", "relative_intensity": 1, "raman_active": false, "kinetic_energy": "O 78%", "motion": "bends PO₄ groups"}, {"frequency_cm-1": 439, "symmetry": "Au (∥ b)", "relative_intensity": 0, "raman_active": false, "kinetic_energy": "O 90%", "motion": "bends PO₄ groups"}, {"frequency_cm-1": 442, "symmetry": "Bu (⊥ b)", "relative_intensity": 1, "raman_active": false, "kinetic_energy": "O 90%", "motion": "bends PO₄ groups"}, {"frequency_cm-1": 446, "symmetry": "Ag", "relative_intensity": null, "raman_active": true, "kinetic_energy": "O 92%", "motion": "bends PO₄ groups"}, {"frequency_cm-1": 447, "symmetry": "Bg", "relative_intensity": null, "raman_active": true, "kinetic_energy": "O 89%", "motion": "bends PO₄ groups"}, {"frequency_cm-1": 470, "symmetry": "Ag", "relative_intensity": null, "raman_active": true, "kinetic_energy": "O 98%", "motion": "bends PO₄ groups"}, {"frequency_cm-1": 470, "symmetry": "Bg", "relative_intensity": null, "raman_active": true, "kinetic_energy": "O 96%", "motion": "bends PO₄ groups"}, {"frequency_cm-1": 478, "symmetry": "Bu (⊥ b)", "relative_intensity": 0, "raman_active": false, "kinetic_energy": "O 95%", "motion": "bends PO₄ groups"}, {"frequency_cm-1": 481, "symmetry": "Au (∥ b)", "relative_intensity": 2, "raman_active": false, "kinetic_energy": "O 96%", "motion": "bends PO₄ groups"}, {"frequency_cm-1": 502, "symmetry": "Ag", "relative_intensity": null, "raman_active": true, "kinetic_energy": "O 95%", "motion": "bends PO₄ groups"}, {"frequency_cm-1": 503, "symmetry": "Bg", "relative_intensity": null, "raman_active": true, "kinetic_energy": "O 94%", "motion": "bends PO₄ groups"}, {"frequency_cm-1": 531, "symmetry": "Au (∥ b)", "relative_intensity": 0, "raman_active": false, "kinetic_energy": "O 88%", "motion": "bends PO₄ groups"}, {"frequency_cm-1": 532, "symmetry": "Bu (⊥ b)", "relative_intensity": 0, "raman_active": false, "kinetic_energy": "O 89%", "motion": "bends PO₄ groups"}, {"frequency_cm-1": 541, "symmetry": "Bu (⊥ b)", "relative_intensity": 10, "raman_active": false, "kinetic_energy": "O 70%, P 28%", "motion": "bends PO₄ groups"}, {"frequency_cm-1": 546, "symmetry": "Au (∥ b)", "relative_intensity": 5, "raman_active": false, "kinetic_energy": "O 75%, P 24%", "motion": "bends PO₄ groups"}, {"frequency_cm-1": 549, "symmetry": "Bu (⊥ b)", "relative_intensity": 3, "raman_active": false, "kinetic_energy": "O 71%, P 28%", "motion": "bends PO₄ groups"}, {"frequency_cm-1": 552, "symmetry": "Au (∥ b)", "relative_intensity": 7, "raman_active": false, "kinetic_energy": "O 71%, P 28%", "motion": "bends PO₄ groups"}, {"frequency_cm-1": 552, "symmetry": "Ag", "relative_intensity": null, "raman_active": true, "kinetic_energy": "O 73%, P 26%", "motion": "bends PO₄ groups"}, {"frequency_cm-1": 553, "symmetry": "Bg", "relative_intensity": null, "raman_active": true, "kinetic_energy": "O 73%, P 26%", "motion": "bends PO₄ groups"}, {"frequency_cm-1": 562, "symmetry": "Bg", "relative_intensity": null, "raman_active": true, "kinetic_energy": "O 73%, P 25%", "motion": "bends PO₄ groups"}, {"frequency_cm-1": 565, "symmetry": "Ag", "relative_intensity": null, "raman_active": true, "kinetic_energy": "O 74%, P 24%", "motion": "bends PO₄ groups"}, {"frequency_cm-1": 581, "symmetry": "Ag", "relative_intensity": null, "raman_active": true, "kinetic_energy": "O 72%, P 27%", "motion": "bends PO₄ groups"}, {"frequency_cm-1": 584, "symmetry": "Au (∥ b)", "relative_intensity": 9, "raman_active": false, "kinetic_energy": "O 71%, P 27%", "motion": "bends PO₄ groups"}, {"frequency_cm-1": 587, "symmetry": "Bu (⊥ b)", "relative_intensity": 8, "raman_active": false, "kinetic_energy": "O 72%, P 25%", "motion": "bends PO₄ groups"}, {"frequency_cm-1": 589, "symmetry": "Bg", "relative_intensity": null, "raman_active": true, "kinetic_energy": "O 73%, P 24%", "motion": "bends PO₄ groups"}, {"frequency_cm-1": 602, "symmetry": "Bu (⊥ b)", "relative_intensity": 34, "raman_active": false, "kinetic_energy": "O 72%, P 25%", "motion": "bends PO₄ groups"}, {"frequency_cm-1": 604, "symmetry": "Ag", "relative_intensity": null, "raman_active": true, "kinetic_energy": "O 75%, P 25%", "motion": "bends PO₄ groups"}, {"frequency_cm-1": 604, "symmetry": "Bg", "relative_intensity": null, "raman_active": true, "kinetic_energy": "O 74%, P 25%", "motion": "bends PO₄ groups"}, {"frequency_cm-1": 606, "symmetry": "Au (∥ b)", "relative_intensity": 5, "raman_active": false, "kinetic_energy": "O 75%, P 24%", "motion": "bends PO₄ groups"}, {"frequency_cm-1": 610, "symmetry": "Ag", "relative_intensity": null, "raman_active": true, "kinetic_energy": "O 75%, P 21%", "motion": "bends PO₄ groups"}, {"frequency_cm-1": 613, "symmetry": "Au (∥ b)", "relative_intensity": 4, "raman_active": false, "kinetic_energy": "O 75%, P 21%", "motion": "bends PO₄ groups"}, {"frequency_cm-1": 614, "symmetry": "Bu (⊥ b)", "relative_intensity": 18, "raman_active": false, "kinetic_energy": "O 76%, P 21%", "motion": "bends PO₄ groups"}, {"frequency_cm-1": 625, "symmetry": "Bg", "relative_intensity": null, "raman_active": true, "kinetic_energy": "O 77%, P 18%", "motion": "bends PO₄ groups"}, {"frequency_cm-1": 632, "symmetry": "Ag", "relative_intensity": null, "raman_active": true, "kinetic_energy": "O 85%", "motion": "bends PO₄ groups"}, {"frequency_cm-1": 632, "symmetry": "Bu (⊥ b)", "relative_intensity": 6, "raman_active": false, "kinetic_energy": "O 81%, P 16%", "motion": "bends PO₄ groups"}, {"frequency_cm-1": 635, "symmetry": "Bg", "relative_intensity": null, "raman_active": true, "kinetic_energy": "O 85%", "motion": "bends PO₄ groups"}, {"frequency_cm-1": 635, "symmetry": "Au (∥ b)", "relative_intensity": 0, "raman_active": false, "kinetic_energy": "O 86%", "motion": "bends PO₄ groups"}, {"frequency_cm-1": 936, "symmetry": "Bu (⊥ b)", "relative_intensity": 28, "raman_active": false, "kinetic_energy": "O 87%", "motion": "stretches P–O"}, {"frequency_cm-1": 936, "symmetry": "Ag", "relative_intensity": null, "raman_active": true, "kinetic_energy": "O 86%", "motion": "stretches P–O"}, {"frequency_cm-1": 937, "symmetry": "Bg", "relative_intensity": null, "raman_active": true, "kinetic_energy": "O 86%", "motion": "stretches P–O"}, {"frequency_cm-1": 938, "symmetry": "Au (∥ b)", "relative_intensity": 7, "raman_active": false, "kinetic_energy": "O 88%", "motion": "stretches P–O"}, {"frequency_cm-1": 960, "symmetry": "Ag", "relative_intensity": null, "raman_active": true, "kinetic_energy": "O 69%, P 31%", "motion": "stretches P–O antisymmetrically"}, {"frequency_cm-1": 963, "symmetry": "Bg", "relative_intensity": null, "raman_active": true, "kinetic_energy": "O 71%, P 29%", "motion": "stretches P–O"}, {"frequency_cm-1": 965, "symmetry": "Bu (⊥ b)", "relative_intensity": 46, "raman_active": false, "kinetic_energy": "O 76%, P 24%", "motion": "stretches P–O"}, {"frequency_cm-1": 978, "symmetry": "Au (∥ b)", "relative_intensity": 24, "raman_active": false, "kinetic_energy": "O 88%", "motion": "stretches P–O"}, {"frequency_cm-1": 984, "symmetry": "Bg", "relative_intensity": null, "raman_active": true, "kinetic_energy": "O 80%, P 20%", "motion": "stretches P–O"}, {"frequency_cm-1": 984, "symmetry": "Ag", "relative_intensity": null, "raman_active": true, "kinetic_energy": "O 83%, P 17%", "motion": "stretches P–O"}, {"frequency_cm-1": 987, "symmetry": "Au (∥ b)", "relative_intensity": 0, "raman_active": false, "kinetic_energy": "O 67%, P 33%", "motion": "stretches P–O antisymmetrically"}, {"frequency_cm-1": 990, "symmetry": "Bu (⊥ b)", "relative_intensity": 30, "raman_active": false, "kinetic_energy": "O 77%, P 22%", "motion": "stretches P–O"}, {"frequency_cm-1": 992, "symmetry": "Bu (⊥ b)", "relative_intensity": 21, "raman_active": false, "kinetic_energy": "O 69%, P 31%", "motion": "stretches P–O antisymmetrically"}, {"frequency_cm-1": 999, "symmetry": "Au (∥ b)", "relative_intensity": 83, "raman_active": false, "kinetic_energy": "O 67%, P 33%", "motion": "stretches P–O antisymmetrically"}, {"frequency_cm-1": 1000, "symmetry": "Ag", "relative_intensity": null, "raman_active": true, "kinetic_energy": "O 68%, P 32%", "motion": "stretches P–O antisymmetrically"}, {"frequency_cm-1": 1000, "symmetry": "Bg", "relative_intensity": null, "raman_active": true, "kinetic_energy": "O 66%, P 34%", "motion": "stretches P–O antisymmetrically"}, {"frequency_cm-1": 1029, "symmetry": "Ag", "relative_intensity": null, "raman_active": true, "kinetic_energy": "O 71%, P 29%", "motion": "stretches P–O antisymmetrically"}, {"frequency_cm-1": 1029, "symmetry": "Bg", "relative_intensity": null, "raman_active": true, "kinetic_energy": "O 71%, P 29%", "motion": "stretches P–O antisymmetrically"}, {"frequency_cm-1": 1031, "symmetry": "Bu (⊥ b)", "relative_intensity": 100, "raman_active": false, "kinetic_energy": "O 66%, P 34%", "motion": "stretches P–O antisymmetrically"}, {"frequency_cm-1": 1033, "symmetry": "Au (∥ b)", "relative_intensity": 49, "raman_active": false, "kinetic_energy": "O 65%, P 35%", "motion": "stretches P–O antisymmetrically"}, {"frequency_cm-1": 1048, "symmetry": "Bu (⊥ b)", "relative_intensity": 62, "raman_active": false, "kinetic_energy": "O 60%, P 40%", "motion": "stretches P–O antisymmetrically"}, {"frequency_cm-1": 1053, "symmetry": "Bg", "relative_intensity": null, "raman_active": true, "kinetic_energy": "O 62%, P 38%", "motion": "stretches P–O antisymmetrically"}, {"frequency_cm-1": 1058, "symmetry": "Ag", "relative_intensity": null, "raman_active": true, "kinetic_energy": "O 61%, P 39%", "motion": "stretches P–O antisymmetrically"}, {"frequency_cm-1": 1073, "symmetry": "Bg", "relative_intensity": null, "raman_active": true, "kinetic_energy": "O 59%, P 41%", "motion": "stretches P–O antisymmetrically"}, {"frequency_cm-1": 1077, "symmetry": "Au (∥ b)", "relative_intensity": 12, "raman_active": false, "kinetic_energy": "O 62%, P 38%", "motion": "stretches P–O antisymmetrically"}, {"frequency_cm-1": 1092, "symmetry": "Bu (⊥ b)", "relative_intensity": 7, "raman_active": false, "kinetic_energy": "O 62%, P 38%", "motion": "stretches P–O antisymmetrically"}, {"frequency_cm-1": 1102, "symmetry": "Ag", "relative_intensity": null, "raman_active": true, "kinetic_energy": "O 60%, P 40%", "motion": "stretches P–O antisymmetrically"}, {"frequency_cm-1": 1113, "symmetry": "Bu (⊥ b)", "relative_intensity": 64, "raman_active": false, "kinetic_energy": "O 58%, P 42%", "motion": "stretches P–O antisymmetrically"}, {"frequency_cm-1": 1125, "symmetry": "Au (∥ b)", "relative_intensity": 1, "raman_active": false, "kinetic_energy": "O 61%, P 39%", "motion": "stretches P–O antisymmetrically"}, {"frequency_cm-1": 1152, "symmetry": "Au (∥ b)", "relative_intensity": 9, "raman_active": false, "kinetic_energy": "O 57%, P 43%", "motion": "stretches P–O antisymmetrically"}, {"frequency_cm-1": 1154, "symmetry": "Ag", "relative_intensity": null, "raman_active": true, "kinetic_energy": "O 57%, P 43%", "motion": "stretches P–O antisymmetrically"}, {"frequency_cm-1": 1163, "symmetry": "Bg", "relative_intensity": null, "raman_active": true, "kinetic_energy": "O 58%, P 42%", "motion": "stretches P–O antisymmetrically"}]}, "structure": {"cell": {"a": 16.704, "b": 4.939, "c": 16.78, "beta": 117.89}, "sites": [["Ca", "8f", 0.1561, 0.1635, 0.1439], ["Ni", "4c", 0.25, 0.25, 0], ["Ni", "4e", 0, 0.1386, 0.25], ["Ni", "8f", 0.0955, 0.205, 0.4603], ["P", "8f", 0.0144, 0.2927, 0.6117], ["P", "8f", 0.217, 0.223, 0.3688], ["O", "8f", 0.0219, 0.3975, 0.1293], ["O", "8f", 0.0537, 0.1248, 0.6982], ["O", "8f", 0.0861, 0.2177, 0.9515], ["O", "8f", 0.0726, 0.2212, 0.5654], ["O", "8f", 0.119, 0.2389, 0.3545], ["O", "8f", 0.2253, 0.3222, 0.2877], ["O", "8f", 0.2237, 0.0873, 0.5505], ["O", "8f", 0.2465, 0.4344, 0.1038]], "relaxed_in": "r²SCAN+U (U = 2.4 eV on Ni)", "starting_structure": "a calculated one from the Materials Project"}, "ground_state": {"method": "r²SCAN+U", "program": "dft", "energy_above_hull_meV_per_atom": 12, "magnetic_order": "antiferromagnetic"}, "notes_on_the_results": {"notes": ["The second strongest line, at 999 cm⁻¹, is 83% as strong as the strongest, so a small error could make them change places.", "The Born charges, as means over directions and each element's atoms, are 2.50 for Ca, 2.17 for Ni, 3.60 for P and −1.75 for O. A line's dipole needn't follow from the mean Born charges, since their principal values run from 1.75 to 2.84 for Ni and from −2.89 to −0.94 for O.", "The polar mode at 27 cm⁻¹ is so soft that a small error in the forces would move it far."]}, "run_times": {"this_property": ["r²SCAN+U finite-difference Γ-point phonons with their ground state (104 atoms, 8 k-points, spin-polarised): 84 min on 16 vCPUs (AMD EPYC).", "r²SCAN+U single point with Berry-phase polarisation, 157 runs (104 atoms, 18 k-points, spin-polarised): 35 s to 12 min each on 16 vCPUs, summing to 10 h.", "HSE06 single point (104 atoms, 4 k-points, spin-polarised): 65 min on 32 vCPUs (Intel Xeon).", "HSE06 DFPT permittivity and Born charges with their ground state (104 atoms, 4 k-points, further k-points of its own for the field's response, spin-polarised): 50 min on 32 vCPUs (Intel Xeon).", "Together these used 249 vCPU-hours."]}}